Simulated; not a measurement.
{"series": "On GaF₃(01-12) at its fivefold site, TiCl₄ hands one Cl after another to one Ga atom", "what_changes": "the number that the atom has already", "about": "These values are gathered from the members' own records, and the series may have further members that aren't given here. A pair of members is compared in the methods that have both. The methods disagree on it if two put it in opposite orders, each by more than any stated margin, and it's otherwise too close to tell if one is within that margin. Signs are counted likewise. A percentage is null where the mean size is within the margin. Agreement between methods doesn't show that they're right.", "quantities": [{"quantity": "the adsorption energy, in eV", "methods_and_checks": ["A model of a step in thermal atomic layer etching. Materials and reagents are varied systematically, so this pair needn't be a known or workable etch. A star marks what is bound to the surface. Each gas is the one written molecule, though some would condense or form dimers, as those of Al and Ga do strongly. Plane-wave PAW DFT on slabs in the DFT code, with no zero-point terms. A learned potential proposed the structures, r²SCAN+rVV10 converged them, and any other method is a single point on those. This sort missed our check against the temperatures at which chlorosilanes begin to exchange Cl for F on fluoride powders, which tests only an order. Over 14 cases, the path's highest point over the free reagent in r²SCAN+rVV10 put 16 of 22 like pairs (73%) in the measured order, where the mark was 75% and chance gives 50%. No other reagent or sort of surface was tested. Si(CH₃)₄, which doesn't react, lay above SiCl₄ on 5 of the 5 fluorides that have both values, where the mark was 5 of 6. No single step's measured barrier was found. RPBE has no dispersion term, so can put a state that dispersion binds, as it does a large adsorbed molecule, far too high. The methods' agreement is therefore also counted without it. A search with twice the effort and another seed led DFT to a highest saddle or a product over 0.1 eV lower in 8 of 28 repeated cases (by up to 1.19 eV), and to another sort of outcome in 3. On bare oxides alone, it found a lower one in 4 of 7. "], "members": [{"member": "0", "note": "F* + TiCl₄ → Cl* + TiFCl₃. The gas is bound as an adduct, by its Ti to the surface's F. Once the gas had left, the ligand moved to another atom.", "r²SCAN+rVV10": -1.68, "HSE06-D3(BJ)": -1.44, "rev-vdW-DF2": -1.23, "RPBE": 0.22, "ωB97M-V": -1.57}, {"member": "1", "note": "F* + TiCl₄ → Cl* + TiFCl₃. The gas is bound as an adduct, by its Ti to the surface's F. Its starting surface may be metastable.", "r²SCAN+rVV10": -1.7, "HSE06-D3(BJ)": -1.47, "rev-vdW-DF2": -1.25, "RPBE": 0.2, "ωB97M-V": -1.6}, {"member": "2", "note": "F* + TiCl₄ → Cl* + TiFCl₃. The gas is bound as an adduct, by its Ti to the surface's F. Once the gas had left, the ligand moved to another atom. The forms with several ligands are from one search alone. Its starting surface may be metastable. Its own record lists a doubt.", "HSE06-D3(BJ)": -1.28, "rev-vdW-DF2": -1.04, "RPBE": 0.01, "ωB97M-V": -1.3}]}, {"quantity": "the reaction energy, in eV", "methods_and_checks": ["A model of a step in thermal atomic layer etching. Materials and reagents are varied systematically, so this pair needn't be a known or workable etch. A star marks what is bound to the surface. Each gas is the one written molecule, though some would condense or form dimers, as those of Al and Ga do strongly. Plane-wave PAW DFT on slabs in the DFT code, with no zero-point terms. A learned potential proposed the structures, r²SCAN+rVV10 converged them, and any other method is a single point on those. This sort missed our check against the temperatures at which chlorosilanes begin to exchange Cl for F on fluoride powders, which tests only an order. Over 14 cases, the path's highest point over the free reagent in r²SCAN+rVV10 put 16 of 22 like pairs (73%) in the measured order, where the mark was 75% and chance gives 50%. No other reagent or sort of surface was tested. Si(CH₃)₄, which doesn't react, lay above SiCl₄ on 5 of the 5 fluorides that have both values, where the mark was 5 of 6. No single step's measured barrier was found. RPBE has no dispersion term, so can put a state that dispersion binds, as it does a large adsorbed molecule, far too high. The methods' agreement is therefore also counted without it. A search with twice the effort and another seed led DFT to a highest saddle or a product over 0.1 eV lower in 8 of 28 repeated cases (by up to 1.19 eV), and to another sort of outcome in 3. On bare oxides alone, it found a lower one in 4 of 7. "], "members": [{"member": "0", "note": "F* + TiCl₄ → Cl* + TiFCl₃. Once the gas had left, the ligand moved to another atom. A first search with the ligand held on the reacting atom put it 0.2 eV higher in r²SCAN+rVV10.", "r²SCAN+rVV10": -0.42, "HSE06-D3(BJ)": -0.46, "rev-vdW-DF2": -0.44, "RPBE": -0.37, "ωB97M-V": -0.5}, {"member": "1", "note": "F* + TiCl₄ → Cl* + TiFCl₃. Its starting surface may be metastable.", "r²SCAN+rVV10": 0.03, "HSE06-D3(BJ)": 0.02, "rev-vdW-DF2": 0.0, "RPBE": 0.23, "ωB97M-V": 0.0}, {"member": "2", "note": "F* + TiCl₄ → Cl* + TiFCl₃. Once the gas had left, the ligand moved to another atom. The forms with several ligands are from one search alone. Its starting surface may be metastable. Other bonds changed too, so its value isn't this step's."}], "agreement": {"margin": 0.03, "all methods but RPBE": {"on_each_member's_sign": {"agree": 1, "disagree": 0, "too_close_to_tell": 1}, "on_each_pair's_order": {"agree": 1, "disagree": 0}}, "all methods": {"on_each_member's_sign": {"agree": 1, "disagree": 0, "too_close_to_tell": 1}, "on_each_pair's_order": {"agree": 1, "disagree": 0}}, "HSE06-D3(BJ) against r²SCAN+rVV10": {"on_each_member's_sign": {"agree": 1, "disagree": 0, "too_close_to_tell": 1}, "on_each_pair's_order": {"agree": 1, "disagree": 0}, "mean_difference": -0.025, "mean_absolute_difference_as_percent_of_the_mean_size": 11.1, "mean_absolute_difference_in_changes_between_members_as_percent_of_their_mean_size": 6.7}, "rev-vdW-DF2 against r²SCAN+rVV10": {"on_each_member's_sign": {"agree": 1, "disagree": 0, "too_close_to_tell": 1}, "on_each_pair's_order": {"agree": 1, "disagree": 0}, "mean_difference": -0.025, "mean_absolute_difference_as_percent_of_the_mean_size": 11.1, "mean_absolute_difference_in_changes_between_members_as_percent_of_their_mean_size": 2.2}, "ωB97M-V against r²SCAN+rVV10": {"on_each_member's_sign": {"agree": 1, "disagree": 0, "too_close_to_tell": 1}, "on_each_pair's_order": {"agree": 1, "disagree": 0}, "mean_difference": -0.055, "mean_absolute_difference_as_percent_of_the_mean_size": 24.4, "mean_absolute_difference_in_changes_between_members_as_percent_of_their_mean_size": 11.1}, "RPBE against r²SCAN+rVV10": {"on_each_member's_sign": {"agree": 1, "disagree": 0, "too_close_to_tell": 1}, "on_each_pair's_order": {"agree": 1, "disagree": 0}, "mean_difference": 0.125, "mean_absolute_difference_as_percent_of_the_mean_size": 55.6, "mean_absolute_difference_in_changes_between_members_as_percent_of_their_mean_size": 33.3}}}]}